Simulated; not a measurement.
{"formula": "SbO(PO4)", "space_group": "P2_12_12_1", "property": "effective masses", "method": {"name": "r²SCAN without spin–orbit coupling or phonons, as the bare bands' conductivity masses, averaged over each edge's carriers at 300 K", "program": "The DFT code and BoltzTraP2 26.3.1", "known_error": "We have no test on bands as narrow as its holes', whose masses depend strongly on the functional, and whose real carriers often hop as small polarons, while in our tests the electrons' masses of 12 semiconductors were 8% off HSE06's."}, "notes": ["A carrier's mass is the harmonic mean over directions.", "The distance to the next band is the least at one k-point, among the states within 0.1 eV of the edge.", "Values are capped at 50 mₑ. A heavier mass is only rough, and the interpolation's noise can make it far too light.", "Coordinates of k are in the reciprocal axes of the conventional cell.", "The remaining notes are on the crystal's structure and ground state.", "The gap in r²SCAN is typically 20 to 30% too narrow, by our tests."], "caution": "The crystal's structure or ground state is in some doubt; see the notes after the results.", "structure": {"cell": {"a": 4.829, "b": 8.578, "c": 8.983}, "sites": [["Sb", "4a", 0.1195, 0.1479, 0.3976], ["P", "4a", 0.1084, 0.5337, 0.7854], ["O", "4a", 0.0511, 0.5044, 0.9523], ["O", "4a", 0.0837, 0.8261, 0.0368], ["O", "4a", 0.1607, 0.0201, 0.806], ["O", "4a", 0.1791, 0.5914, 0.2428], ["O", "4a", 0.2114, 0.7005, 0.7527]], "relaxed_in": "r²SCAN", "starting_structure": "a guess, made by putting other elements into another crystal's structure, and relaxing or resizing it with learned potentials"}, "values": {"electron_mass_mₑ": 0.51, "electron_masses_by_direction_mₑ": {"along a": 0.45, "along c": 0.5, "along b": 0.59}, "electron_density_of_states_mass_mₑ": 0.5, "effective_density_of_conduction_states_at_300_K_per_cm3": 8.9e+18, "conduction_bottom_at": "Γ", "distance_to_the_next_conduction_band_eV": 1.46, "hole_mass_mₑ": 6.9, "hole_masses_by_direction_mₑ": {"along a": 2.6, "along b": 25, "along c": "over 50"}, "hole_density_of_states_mass_mₑ": 12, "effective_density_of_valence_states_at_300_K_per_cm3": 9.9e+20, "valence_top_at": "zone-boundary point k = (0, 0.5, 0)", "distance_to_the_next_valence_band_eV": 0.0}, "ground_state": {"method": "r²SCAN", "program": "dft", "energy_above_hull_meV_per_atom": 13, "magnetic_order": "none"}, "notes_on_the_results": {"notes": ["Holes, whose edge lies at the zone-boundary point k = (0, 0.5, 0): 2.63 mₑ along a, 25.4 along b and 62 along c, with a harmonic mean of 6.89. Their density-of-states mass, with all bands and valleys, is 11.6 mₑ. Two bands meet at the edge, to within 5 meV.", "The remaining notes are on the crystal's structure and ground state.", "The crystal lies 13 meV per atom above another structure of this formula, a measured one (COD 1530584) in space group C2/c."]}, "run_times": {"this_property": ["r²SCAN single point with band energies, 5 runs (28 atoms, 24 k-points): from 15 s (bands at 39 k-points) to 57 s (bands at 320 k-points) on 16 vCPUs (AMD EPYC), summing to 3.1 min.", "r²SCAN single point with band energies (28 atoms, 24 k-points, bands at 1 k-point): 18 s on 4 vCPUs (AMD EPYC).", "BoltzTraP2, band interpolation and Boltzmann transport (28 atoms, 5 bands, 246 irreducible k-points): 4 s on 4 vCPUs (AMD EPYC).", "Together these used 51 vCPU-minutes."]}}